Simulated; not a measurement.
{"formula": "Mg2Pd4Sn3", "space_group": "C2/m", "property": "relaxed structure and formation energy", "method": {"name": "r²SCAN", "program": "dft", "known_error": "On alloys and other crystals with few anions or none in our tests, it missed measured formation enthalpies by 0.05 eV per atom and volumes by 1.5% on average. Its competing phases and elements may have used any of our builds. Put on one zero, their energies agreed within 0.13 meV per atom in nine of ten, but about one magnetic run in fifty ended in another state."}, "notes": ["A learned potential took the relaxation's first steps, and DFT finished it. No distortion of lower symmetry was looked for, except any that an order of spins or orbitals brings, so the crystal may be unstable against one.", "The values with spin–orbit coupling rest on a further run, with no atom moved. All the others leave it out.", "The hull is built from a list of measured and predicted phases of these elements, in the same method. Most of those were relaxed by a learned potential and then loosely by DFT, which in a few left the potential's cell as it was.", "In our tests the cohesive energies of 22 transition metals missed by 0.4 eV per atom on average, and a compound carries its elements' errors in proportion.", "The states at the Fermi level are averaged over about 0.1 eV.", "A label such as Pd1 counts that element's sites, in the structure's order.", "The formation energy is relative to hcp Mg, fcc Pd (ferromagnetic in r²SCAN, unlike the real metal; the moments lower that metal by about 10 meV per Pd atom) and grey Sn.", "r²SCAN puts grey tin, the reference for Sn, about 0.1 eV per atom too far below white tin, the metal (against the real difference in Mehl et al., arXiv:2010.07168). So a metal's formation energy can be about 0.1 eV too high for each Sn atom, as our fit to measured intermetallics also finds, with a wide scatter. That changes its energy above the hull only where elemental Sn is a competing phase."], "structure": {"cell": {"a": 7.924, "b": 4.556, "c": 9.528, "beta": 105.62}, "sites": [["Mg", "4i", 0.4008, 0, 0.1998], ["Pd", "4i", 0.1011, 0, 0.3023], ["Pd", "4i", 0.2957, 0, 0.8918], ["Sn", "2a", 0, 0, 0], ["Sn", "4i", 0.1988, 0, 0.5969]], "relaxed_in": "r²SCAN", "before_relaxation": {"source": "a calculated one from the Alexandria database", "space_group": "C2/m", "cell": {"a": 7.918, "b": 4.65, "c": 9.679, "beta": 106.91}, "sites": [["Mg", "4i", 0.3959, 0, 0.1994], ["Pd", "4i", 0.0968, 0, 0.3014], ["Pd", "4i", 0.3033, 0, 0.8924], ["Sn", "2a", 0, 0, 0], ["Sn", "4i", 0.2028, 0, 0.5971]]}}, "values": {"formation_energy_eV_per_atom": -0.588, "energy_above_hull_meV_per_atom": 22, "cohesive_energy_eV_per_atom": 3.88, "band_gap_eV": 0.0, "states_at_fermi_level_per_eV_per_atom": 0.34, "unenhanced_sommerfeld_coefficient_mJ_per_K2_per_mol_of_atoms": 0.81, "density_g_per_cm3": 8.33, "volume_Å3_per_atom": 18.4, "magnetic_order": "none", "formation_energy_with_spin_orbit_eV_per_atom": -0.582, "band_gap_with_spin_orbit_eV": 0.0, "states_at_fermi_level_with_spin_orbit_per_eV_per_atom": 0.34, "dimensions_of_bonding": 3, "is_polar": false, "nearest_neighbours_Å": {"Pd–Sn": 2.7, "Mg–Pd": 2.76}, "neighbours": {"Mg": "7 Pd at 2.76 to 2.83 Å and 6 Sn at 3.20 to 3.24 Å", "Pd1": "5 Sn (1 at 2.70, 1 at 2.77 and 3 at 2.79 Å), 3 Mg at 2.80 Å and 3 Pd (2 at 3.18 and 1 at 3.19 Å)", "Pd2": "4 Sn (1 at 2.71, 1 at 2.80 and 2 at 2.82 Å), 4 Mg (2 at 2.76, 1 at 2.77 and 1 at 2.83 Å) and 6 Pd at 3.18 to 3.34 Å", "Sn1": "8 Pd (2 at 2.77, 2 at 2.80 and 4 at 2.82 Å) and 6 Mg (4 at 3.20 and 2 at 3.23 Å)", "Sn2": "5 Pd (1 at 2.70, 1 at 2.71 and 3 at 2.79 Å), 3 Sn (2 at 3.17 and 1 at 3.19 Å) and 3 Mg (2 at 3.22 and 1 at 3.24 Å)"}, "lowest_mixture_of_other_formulas": [{"formula": "Mg2Pd3Sn2", "space_group": "R3m", "share_of_atoms": 0.778, "formation_energy_eV_per_atom": -0.64, "structure_is_from": "OQMD"}, {"formula": "PdSn", "space_group": "Pnma", "share_of_atoms": 0.222, "formation_energy_eV_per_atom": -0.503, "structure_is_from": "the Materials Project"}], "energy_above_that_mixture_meV_per_atom": 22}, "notes_on_the_results": {"notes": ["The crystal's structure is within 0.1 Å of space group R-3m.", "No other structure of this formula was found to lie lower.", "No lower state came from starting with parallel or opposed spins."]}, "run_times": {"relaxation_and_ground_state": ["The learned potential PET-MAD, first guess at the structure, which DFT may not use (9 atoms): 13 s on 4 vCPUs (Intel Xeon).", "r²SCAN single point, 3 runs (9 atoms): from 15 s (64 k-points, spin-polarised) to 18 s (240 k-points, light settings) on 4 vCPUs (AMD EPYC), summing to 51 s.", "r²SCAN single point, 8 runs (spin-polarised, light settings): from 8 s (9 atoms, 200 k-points) to 24 s (18 atoms, 120 k-points) on 16 vCPUs (AMD EPYC), summing to 1.7 min.", "r²SCAN relaxation, 2 runs (9 atoms): 12 s (240 k-points, 8 steps) and 22 s (576 k-points, 5 steps) on 16 vCPUs (AMD EPYC).", "r²SCAN single point with band energies (9 atoms, 288 k-points, bands at 396 k-points): 20 s on 16 vCPUs (AMD EPYC).", "r²SCAN single point with density of states (9 atoms, 144 k-points, 1,152-point k-mesh for the density of states): 9 s on 16 vCPUs (AMD EPYC).", "r²SCAN+SOC single point with density of states (9 atoms, 144 k-points, 1,152-point k-mesh for the density of states): 44 s on 16 vCPUs (AMD EPYC).", "Together these used 60 vCPU-minutes."]}}